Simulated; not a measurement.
{"material": "W(110) on ZnO(11−20) (wurtzite structure)", "family": "metal films on oxides and halides", "design": {"metal": "W(110)", "substrate": "ZnO(11-20)"}, "interface": "W(110) on ZnO(11−20) (wurtzite structure)", "metal_structure": "bcc", "model": "A clean film on a clean face, at 0 K. It is strained to a common cell with at least six of its atoms to a layer, and never to a smaller one or a multiple of that, even where the two lattices match, so it usually meets the face at many different sites. The work of adhesion is the work to part them, or twice the metal's surface energy if that is less. The contact angle follows from it by the Young–Dupré equation.", "method": "r²SCAN+rVV10 with PAW at 450 eV, in the DFT code. The learned potential PET-MAD searched for the face's reconstruction and the film's placing, and DFT relaxed the lowest that it found, with the ceramic's lower half held and the film's outer layers rigid. There is no dipole correction. Each material's crystal and surface energy, and an insulator's band edges, were calculated once beforehand, and aren't among this design's timed runs.", "check_against_measurements": {"summary": "The work of adhesion was compared with published wetting, mostly read at second hand (Harding 1970, Ogino 1973, Li 1992, Gladkikh 2015, and others). Nearly all is of liquid drops, whose works were divided by 0.78, the median ratio of the liquids' measured tensions to the calculated surface energies. On 46 pairs, changes were 0.73 J/m² off, against 0.84 for predicting none, but changes of substrate alone were no better than predicting none, and Fe, Co and Ni on silica came out about 1 J/m² too low. So the least change is supported only for a change of metal. A single contact angle, fitted to all pairs, does better, at 0.60. Pairs that reacted in the laboratory were left out, though some are allowed here, such as Ti on MgO. The angle was not scored, and the height and the barrier are unchecked. Three pairs that were found later, on Y₂O₃ and BaTiO₃, were missed by 0.4 to 0.6 J/m², and leave those figures nearly as they are. Only 16 of the listed crystals were compared, so the rest are unchecked, as are films of Sb, Bi and compounds.", "properties": {"work of adhesion": {"bar": "missed, with an error in a change of 0.73 J/m² where at most 0.45 was allowed, and 73% of signs right where 80% were needed", "least_change_taken_as_resolved": "0.8 J/m²"}}, "failed": {"a work of adhesion's change between two substrates": "an error in a change of 0.68 J/m², against a bar of 0.45 and 0.60 for predicting no change"}}, "warnings": ["A barrier below about 1 eV may be no barrier at all, since r²SCAN's Fermi level stops near its own conduction edge, which lies up to 0.8 eV below HSE06's."], "caution": "Some of these results are doubtful; see the notes after them.", "work_of_adhesion_J_per_m2": 2.48, "work_to_part_J_per_m2": 2.48, "work_to_part_before_sides_relax_J_per_m2": 3.85, "work_to_part_by_PET_MAD_J_per_m2": 1.83, "given_back_as_sides_relax_J_per_m2": {"film": 0.34, "ceramic": 1.03}, "contact_angle_degrees": 112, "metal_surface_energy_J_per_m2": 3.91, "ceramic_surface_energy_mean_of_both_faces_J_per_m2": 1.36, "first_layer_above_highest_ceramic_atom_angstrom": 1.74, "first_layer_to_nearest_ceramic_atom": {"W–Zn": {"least_angstrom": 2.55, "mean_angstrom": 2.66, "film_atoms": 12, "film_atoms_near_the_least": 12, "near_means_within_angstrom": 0.35}, "W–O": {"least_angstrom": 2.03, "mean_angstrom": 2.61, "film_atoms": 12, "film_atoms_near_the_least": 7, "near_means_within_angstrom": 0.35}}, "in_the_top_angstrom_of_a_cell_of_the_bare_face": "2 O and 2 Zn", "area_angstrom2": 87.1, "film_principal_strains": [0.0202, 0.0064], "angle_as_laid_between_film_shortest_in_plane_bond_and_face_shortest_repeat_degrees": 19.7, "k_mesh": [5, 2, 1], "electron_barrier_with_HSE06_edges_eV": -0.17, "ceramic_HSE06_gap_on_its_mesh_eV": 2.56, "barrier_range_over_the_middle_atoms_eV": 0.24, "barrier_definition": "The bulk's HSE06 conduction edge, lined up on the electrostatic potential at the slab's middle atoms, less the slab's r²SCAN+rVV10 Fermi level. The range is the span of those atoms' line-ups. That span is between single sites of a thin, relaxed slab, and isn't the mean's error. In 173 test designs the innermost atoms alone moved the mean by at most about 0.25 eV.", "bulk_HSE06_and_r2SCAN_edges_seconds_on_16_CPUs": 14, "structure_relaxed_by_PET_MAD": {"cell_angstrom": [[-5.586, 0.0, 0.0], [0.0, -15.586, 0.0], [0.0, 0.0, 27.898]], "elements": ["Zn", "Zn", "Zn", "Zn", "Zn", "Zn", "O", "O", "O", "O", "O", "O", "Zn", "Zn", "Zn", "Zn", "Zn", "Zn", "O", "O", "O", "O", "O", "O", "Zn", "Zn", "Zn", "Zn", "Zn", "Zn", "O", "O", "O", "O", "O", "O", "Zn", "Zn", "Zn", "O", "O", "O", "Zn", "Zn", "Zn", "O", "O", "O", "Zn", "Zn", "Zn", "O", "O", "O", "Zn", "Zn", "Zn", "O", "O", "O", "Zn", "Zn", "Zn", "Zn", "Zn", "Zn", "O", "O", "O", "O", "O", "O", "W", "W", "W", "W", "W", "W", "W", "W", "W", "W", "W", "W", "W", "W", "W", "W", "W", "W", "W", "W", "W", "W", "W", "W", "W", "W", "W", "W", "W", "W", "W", "W", "W", "W", "W", "W", "W", "W", "W", "W", "W", "W", "W", "W", "W", "W", "W", "W"], "positions_angstrom": [[-3.511, -5.309, 5.737], [-3.511, -0.114, 5.737], [-3.511, -10.504, 5.737], [-2.074, -7.906, 5.732], [-2.074, -2.711, 5.732], [-2.074, -13.102, 5.732], [-3.763, -7.137, 5.5], [-3.763, -1.941, 5.5], [-3.763, -12.332, 5.5], [-1.825, -9.733, 5.5], [-1.825, -4.538, 5.5], [-1.825, -14.929, 5.5], [-0.907, -5.173, 7.08], [-0.907, -15.564, 7.08], [-0.907, -10.369, 7.08], [-4.68, -7.77, 7.082], [-4.68, -2.575, 7.082], [-4.68, -12.966, 7.082], [-0.948, -7.146, 7.118], [-0.948, -1.95, 7.118], [-0.948, -12.341, 7.118], [-4.639, -9.743, 7.119], [-4.639, -4.547, 7.119], [-4.639, -14.938, 7.119], [-3.724, -5.197, 8.748], [-3.724, -0.002, 8.748], [-3.724, -10.393, 8.748], [-1.862, -7.795, 8.748], [-1.862, -2.6, 8.748], [-1.862, -12.991, 8.748], [-3.724, -7.169, 8.748], [-3.724, -1.973, 8.748], [-3.724, -12.364, 8.748], [-1.862, -9.767, 8.748], [-1.862, -4.571, 8.748], [-1.862, -14.962, 8.748], [-1.008, -5.216, 10.364], [-0.954, -0.021, 10.338], [-0.863, -10.397, 10.299], [-0.888, -7.19, 10.408], [-0.988, -1.995, 10.405], [-0.883, -12.369, 10.365], [-4.608, -7.805, 10.35], [-4.71, -2.626, 10.307], [-4.612, -13.02, 10.351], [-4.587, -9.776, 10.402], [-4.728, -4.601, 10.385], [-4.679, -14.991, 10.381], [-3.989, -5.204, 12.088], [-3.816, -15.648, 12.005], [-3.542, -10.432, 11.907], [-3.595, -7.156, 11.92], [-3.869, -2.027, 12.012], [-3.593, -12.39, 11.949], [-1.67, -7.763, 12.082], [-2.002, -2.634, 11.94], [-1.729, -13.006, 12.002], [-1.704, -9.733, 11.985], [-2.086, -4.599, 11.915], [-1.963, -14.968, 11.928], [-1.557, -5.191, 13.641], [-1.201, 0.095, 13.578], [-0.748, -10.318, 13.527], [-3.986, -7.773, 13.641], [-4.755, -2.681, 13.605], [-4.298, -13.039, 13.606], [-0.996, -7.182, 13.98], [-1.102, -1.945, 13.56], [-0.633, -12.324, 13.514], [-4.397, -9.748, 13.537], [-5.128, -4.623, 13.698], [-4.852, -14.974, 13.55], [-3.301, -12.16, 15.883], [-4.247, -9.616, 15.565], [-0.598, -12.155, 15.547], [-1.546, -9.572, 15.926], [-2.352, -6.931, 15.678], [-3.24, -4.351, 15.738], [-4.095, -1.71, 15.932], [-5.211, -6.986, 15.774], [-0.418, -4.324, 15.796], [-1.392, -1.756, 15.538], [-2.348, -14.702, 15.863], [-5.076, -14.802, 15.611], [-4.251, -13.402, 17.94], [-5.158, -10.825, 17.938], [-1.392, -13.441, 17.937], [-2.365, -10.82, 17.975], [-3.304, -8.202, 17.944], [-4.201, -5.629, 17.928], [-5.153, -3.012, 17.943], [-0.477, -8.222, 17.928], [-1.413, -5.618, 17.934], [-2.327, -3.047, 17.938], [-3.251, -0.417, 17.982], [-0.474, -0.436, 17.942], [-3.284, -12.122, 20.162], [-4.215, -9.524, 20.162], [-0.491, -12.122, 20.162], [-1.422, -9.524, 20.162], [-2.353, -6.926, 20.162], [-3.284, -4.329, 20.162], [-4.215, -1.731, 20.162], [-5.146, -6.926, 20.162], [-0.491, -4.329, 20.162], [-1.422, -1.731, 20.162], [-2.353, -14.72, 20.162], [-5.146, -14.72, 20.162], [-4.215, -13.421, 22.398], [-5.146, -10.823, 22.398], [-1.422, -13.421, 22.398], [-2.353, -10.823, 22.398], [-3.284, -8.225, 22.398], [-4.215, -5.628, 22.398], [-5.146, -3.03, 22.398], [-0.491, -8.225, 22.398], [-1.422, -5.628, 22.398], [-2.353, -3.03, 22.398], [-3.284, -0.432, 22.398], [-0.491, -0.432, 22.398]]}, "structure_relaxed_by_DFT": {"cell_angstrom": [[-5.586, 0.0, 0.0], [0.0, -15.586, 0.0], [0.0, 0.0, 27.898]], "elements": ["Zn", "Zn", "Zn", "Zn", "Zn", "Zn", "O", "O", "O", "O", "O", "O", "Zn", "Zn", "Zn", "Zn", "Zn", "Zn", "O", "O", "O", "O", "O", "O", "Zn", "Zn", "Zn", "Zn", "Zn", "Zn", "O", "O", "O", "O", "O", "O", "Zn", "Zn", "Zn", "O", "O", "O", "Zn", "Zn", "Zn", "O", "O", "O", "Zn", "Zn", "Zn", "O", "O", "O", "Zn", "Zn", "Zn", "O", "O", "O", "Zn", "Zn", "Zn", "Zn", "Zn", "Zn", "O", "O", "O", "O", "O", "O", "W", "W", "W", "W", "W", "W", "W", "W", "W", "W", "W", "W", "W", "W", "W", "W", "W", "W", "W", "W", "W", "W", "W", "W", "W", "W", "W", "W", "W", "W", "W", "W", "W", "W", "W", "W", "W", "W", "W", "W", "W", "W", "W", "W", "W", "W", "W", "W"], "positions_angstrom": [[-3.511, -5.309, 5.737], [-3.511, -0.114, 5.737], [-3.511, -10.504, 5.737], [-2.074, -7.906, 5.732], [-2.074, -2.711, 5.732], [-2.074, -13.102, 5.732], [-3.763, -7.137, 5.5], [-3.763, -1.941, 5.5], [-3.763, -12.332, 5.5], [-1.825, -9.733, 5.5], [-1.825, -4.538, 5.5], [-1.825, -14.929, 5.5], [-0.907, -5.173, 7.08], [-0.907, -15.564, 7.08], [-0.907, -10.369, 7.08], [-4.68, -7.77, 7.082], [-4.68, -2.575, 7.082], [-4.68, -12.966, 7.082], [-0.948, -7.146, 7.118], [-0.948, -1.95, 7.118], [-0.948, -12.341, 7.118], [-4.639, -9.743, 7.119], [-4.639, -4.547, 7.119], [-4.639, -14.938, 7.119], [-3.724, -5.197, 8.748], [-3.724, -0.002, 8.748], [-3.724, -10.393, 8.748], [-1.862, -7.795, 8.748], [-1.862, -2.6, 8.748], [-1.862, -12.991, 8.748], [-3.724, -7.169, 8.748], [-3.724, -1.973, 8.748], [-3.724, -12.364, 8.748], [-1.862, -9.767, 8.748], [-1.862, -4.571, 8.748], [-1.862, -14.962, 8.748], [-1.018, -5.218, 10.372], [-0.954, -0.024, 10.345], [-0.861, -10.4, 10.307], [-0.884, -7.188, 10.394], [-0.988, -1.989, 10.383], [-0.875, -12.366, 10.339], [-4.608, -7.809, 10.353], [-4.714, -2.627, 10.313], [-4.61, -13.02, 10.36], [-4.59, -9.773, 10.379], [-4.744, -4.597, 10.357], [-4.684, -14.986, 10.362], [-4.019, -5.192, 12.084], [-3.824, -15.639, 12.009], [-3.551, -10.415, 11.916], [-3.576, -7.13, 11.879], [-3.861, -2.01, 11.977], [-3.573, -12.366, 11.91], [-1.666, -7.761, 12.079], [-1.995, -2.623, 11.95], [-1.715, -13.0, 11.998], [-1.714, -9.721, 11.951], [-2.126, -4.579, 11.865], [-1.977, -14.952, 11.894], [-1.623, -5.161, 13.609], [-1.202, 0.111, 13.553], [-0.776, -10.313, 13.521], [-4.005, -7.741, 13.598], [-4.734, -2.685, 13.584], [-4.274, -12.983, 13.588], [-1.017, -7.171, 13.95], [-1.055, -1.91, 13.499], [-0.618, -12.316, 13.472], [-4.44, -9.676, 13.476], [-5.209, -4.614, 13.625], [-4.854, -14.916, 13.521], [-3.265, -12.131, 15.83], [-4.235, -9.627, 15.523], [-0.563, -12.165, 15.526], [-1.539, -9.604, 15.884], [-2.36, -6.939, 15.632], [-3.19, -4.342, 15.711], [-4.08, -1.706, 15.871], [-5.192, -6.99, 15.728], [-0.367, -4.314, 15.715], [-1.388, -1.765, 15.498], [-2.332, -14.744, 15.818], [-5.058, -14.789, 15.564], [-4.235, -13.42, 17.886], [-5.148, -10.831, 17.884], [-1.376, -13.442, 17.878], [-2.358, -10.832, 17.926], [-3.307, -8.218, 17.885], [-4.187, -5.636, 17.869], [-5.136, -3.032, 17.886], [-0.475, -8.227, 17.877], [-1.407, -5.645, 17.874], [-2.306, -3.053, 17.878], [-3.241, -0.43, 17.922], [-0.467, -0.445, 17.886], [-3.273, -12.132, 20.104], [-4.204, -9.534, 20.104], [-0.48, -12.132, 20.104], [-1.411, -9.534, 20.104], [-2.342, -6.936, 20.104], [-3.273, -4.338, 20.104], [-4.204, -1.741, 20.104], [-5.135, -6.936, 20.104], [-0.48, -4.338, 20.104], [-1.411, -1.741, 20.104], [-2.342, -14.729, 20.104], [-5.135, -14.729, 20.104], [-4.204, -13.43, 22.339], [-5.135, -10.833, 22.339], [-1.411, -13.43, 22.339], [-2.342, -10.833, 22.339], [-3.273, -8.235, 22.339], [-4.204, -5.637, 22.339], [-5.135, -3.04, 22.339], [-0.48, -8.235, 22.339], [-1.411, -5.637, 22.339], [-2.342, -3.04, 22.339], [-3.273, -0.442, 22.339], [-0.48, -0.442, 22.339]]}, "notes_on_the_results": {"known_limit": "The size of a negative barrier is unsure. Such a value says only that this method finds no barrier, with r²SCAN+rVV10's Fermi level above even HSE06's bulk conduction edge. Electrons can then enter the ceramic and bend its bands over 1 to 3 nm, so the value depends on the depth at which it's read, which here is the middle of a thin slab. On TiO₂ and titanates, and less so on NaTaO₃ and WO₃, a negative value may come more from the line-up than from bending, as it depends on which atoms place the edge. Which atoms place the edge correctly wasn't established.", "warnings": ["The ceramic's top, from which the height is taken, is at its highest O, and 0.36 Å above the bare face's. Of the atoms in its outer 1 Å, 1 of 6 O has risen by 0.36 Å, 6 of 6 Zn have risen by 0.16 to 0.25 Å and 2 of 6 O have sunk by 0.12 Å. The rest have kept their heights within 0.1 Å."]}, "run_times": ["search of a film's placings with PET-MAD (120 atoms): 88 s on 16 vCPUs (AMD EPYC).", "r²SCAN+rVV10 relaxation of a slab, 5 runs (48 to 120 atoms): 75 to 712 s each on 16 vCPUs (AMD EPYC, Intel Xeon).", "r²SCAN+rVV10 levels of a slab (120 atoms): 103 s on 16 vCPUs (AMD EPYC)."]}